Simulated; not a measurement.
{"fragment": "RuCl(CO)2", "formula": "RuC2O2Cl", "face": "RuAl(100)", "about": "Part of a network of reactions for the thermal atomic layer deposition of RuAl on itself. The slab was cut from the crystal at rev-vdW-DF2's lattice (a = 2.993 Å), and is 8.8 Å thick, with its lowest 57% of atoms held and Al outermost. In rev-vdW-DF2 it had the lowest surface energy of 8 endings of 5 low-index faces that aren't polar, each in its smallest cell, at chemical potentials midway between those of the film's equilibria with its two neighbouring solids. In rev-vdW-DF2's tests of this slab with Cl, CO and an adatom, a finer k-mesh than the energies' moved an energy of adsorption by up to 0.02 eV (0.9%), a wider cell (where the site was the same) by 0.02 eV (0.9%), and more held layers by 0.02 eV (1.2%), where the percentages are of those energies' mean size.", "method": "Plane-wave PAW DFT. rev-vdW-DF2 made the structures and vibrations, from starts that learned potentials proposed, and r²SCAN+rVV10, optB88-vdW and RPBE are single points on those structures. optB88-vdW is close kin to rev-vdW-DF2, so their agreement shows little, and RPBE has no dispersion, so it binds large fragments too weakly. A star marks what is adsorbed. Each fragment is alone in its cell on a clean face, where a film that grows is crowded and rough. Energies are electronic, with no zero-point energy unless they say so. The slab is Al48Ru36, with its lowest 48 atoms held, in a cell of 1.07 nm² by 25 Å, with a dipole correction. Its k-mesh is 2×2 shifted for structures and 3×3 for energies, which are extrapolated from a Gaussian smearing of 0.2 eV. Each energy had a search for lower electronic states. rev-vdW-DF2's also tested for a magnet, and the other methods have spin only where it found one. Free molecules and solids were relaxed in rev-vdW-DF2 too, in cells and meshes of their own, and each method has one cutoff for them and the slab. Atoms count as bonded within 1.22 times the sum of their covalent radii plus 0.1 Å, and hollows of different stacking aren't told apart. Wavenumbers are with the slab held still, so by the reduced mass the stretch of a bond to one of its atoms is too low, by up to about half where that atom is much the lighter.", "search": "The learned potential PET-MAD relaxed 112 starts, which were made by docking it at random sites. It then tried 96 changes to the lowest. Another learned potential relaxed 144 more starts. DFT relaxed 4 of the proposed structures.", "known_errors": ["Against 9 binding energies of H, O and small molecules on Ru, Rh and Ir, derived from measurements, the mean absolute error was 0.33 eV (29% of the mean size) in rev-vdW-DF2, 0.49 (43%) in r²SCAN+rVV10, 0.33 (29%) in optB88-vdW and 0.29 (25%) in RPBE. In rev-vdW-DF2, all of them were too strong. RPBE's error is mostly that of NH₃ and two alkanes, which it binds too weakly or not at all. In rev-vdW-DF2, 7 differences between them of over 0.2 eV (0.61 on average) were 25% off, and 100% had the right sign. So rev-vdW-DF2 missed our pass mark (0.2 eV and 25%, with differences under 50% off and 85% right in sign). Trends between faces are barely tested. No measured case had a halogen, a precursor or a large ligand, or was on Mo or a compound.", "In all 26 whole reactions that were checked against tabulated enthalpies (of metal halides, carbonyls and RuO₄), all four methods put the way from the gaseous precursor to the film too far uphill, by a mean 1.6 to 1.9 eV a molecule (47% to 57% of the mean size). Their spread doesn't show this error, and how it's shared among the steps is unknown.", "A random 75 early fragments were searched again, about three times as hard and from another seed. In rev-vdW-DF2 that found a state over 0.1 eV lower (3% of a mean formation energy) in 6 of them, by at most 0.8 eV. The larger ones among them had had about 50 to 65 starts on PET-MAD, where later ones have 112."], "first_starts_that_became_something_else_on_PET-MAD": {"Ru(CO)2* + Cl*": 2}, "formation_energy_eV": {"reaction": "Ru(solid) + 2 CH4(g) + 2 H2O(g) + HCl(g) → RuCl(CO)2* + 6.5 H2(g)", "rev-vdW-DF2": 0.87, "r²SCAN+rVV10": 1.42, "optB88-vdW": 0.51, "RPBE": 1.46, "range": "0.95 eV, 89% of their mean size (0.91 eV without RPBE)", "signs": "agree"}, "in_rev-vdW-DF2": {"bonded": "Ru to 4 Al and 1 Ru; Cl to 1 Al", "bonds_to_the_slab_Å": {"Ru1–Al(s)": [2.43, 2.6, 2.6, 2.77], "Ru1–Ru(s)": [3.04], "Cl6–Al(s)": [2.25]}, "own_bonds_Å": {"Ru1–C2": 1.89, "C2–O3": 1.17, "Ru1–C4": 1.89, "C4–O5": 1.17, "Ru1–Cl6": 2.66}, "bader_charge_e": -2.39, "bader_charges_e": {"Ru1": -0.77, "C2": 0.73, "O3": -1.16, "C4": 0.73, "O5": -1.16, "Cl6": -0.78}, "work_function_eV": {"clean": 3.36, "with_it": 5.02}, "d_band_centre_of_the_bonded_atoms_when_clean_eV": -1.24, "largest_move_of_a_slab_atom_Å": 0.19, "structure_Å": "Ru1 0.00 0.00 1.70; C2 1.32 1.02 2.59; O3 2.04 1.77 3.14; C4 -1.62 0.40 2.61; O5 -2.57 0.78 3.16; Cl6 0.51 -2.51 2.43; Ru(s) 0.05 -0.23 -1.33; Al(s) -0.37 1.83 0.15; Al(s) 2.07 0.19 0.13; Al(s) -1.98 -0.61 0.13; Al(s) 0.46 -2.28 0.19"}, "run_times": ["a search for a fragment's poses with the learned potential PET-MAD (90 atoms): 506 s on 16 vCPUs (AMD EPYC).", "relaxations with a learned potential, and not DFT (90 atoms): 31 s on one shared H100.", "rev-vdW-DF2 relaxation of a slab, 5 runs (84 to 90 atoms): 28 to 349 s each on 16 vCPUs (AMD EPYC, Intel Xeon).", "rev-vdW-DF2 single point on a slab, with a search for lower electronic states, 3 runs (84 to 90 atoms): 19 to 194 s each on 16 vCPUs (AMD EPYC).", "r²SCAN+rVV10 single point on a slab, with a search for lower electronic states, 2 runs (84 to 90 atoms): 89 to 180 s each on 16 vCPUs (AMD EPYC, Intel Xeon).", "optB88-vdW single point on a slab, with a search for lower electronic states, 2 runs (84 to 90 atoms): 42 to 68 s each on 16 vCPUs (AMD EPYC).", "RPBE single point on a slab, with a search for lower electronic states, 2 runs (84 to 90 atoms): 21 to 36 s each on 16 vCPUs (AMD EPYC).", "rev-vdW-DF2 force constants of an adsorbate by finite differences in the DFT code (90 atoms): 355 s on 16 vCPUs (AMD EPYC)."]}